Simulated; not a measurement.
{"series": "The ions of Ti(vinyl)₄₋ₙClₙ, in the gas", "what_changes": "the number of vinyl ligands that Cl replaces, n", "about": "These values are gathered from the members' own records, and the series may have further members that aren't given here. A pair of members is compared in the methods that have both. The methods disagree on it if two put it in opposite orders, each by more than any stated margin, and it's otherwise too close to tell if one is within that margin. Signs are counted likewise. A percentage is null where the mean size is within the margin. Agreement between methods doesn't show that they're right.", "quantities": [{"quantity": "the vertical ionisation energy, in eV", "methods_and_checks": ["Single points in PySCF, in a triple-zeta basis with diffuse functions (quadruple zeta for CCSD(T)), on ωB97X-D3(BJ) structures, with a shared spin–orbit shift and, unless the value is vertical, zero-point energy. A member may never have been made. The check that follows covers only the members that are marked as within it. On 24 measured vertical ionisation energies of transition metals' compounds (d⁰ and d¹⁰ halides and oxides, metallocenes and two carbonyls), ωB97M-V is off by a mean of 0.22 eV (2.3%), which passes the limit of 5% that was set beforehand, as do its trends."], "members": [{"member": "Ti(vinyl)4", "note": "In B2GP-PLYP-D3(BJ), Ti(vinyl)4⁺ at the neutral's structure slid away from the electronic state that it started in.", "ωB97M-V": 9.32, "PBE0-D3(BJ)": 8.94, "r²SCAN-D4": 8.64, "B2GP-PLYP-D3(BJ)": 9.33, "CCSD(T)": 9.48}, {"member": "Ti(vinyl)Cl3", "ωB97M-V": 10.55, "PBE0-D3(BJ)": 10.39, "r²SCAN-D4": 10.23, "B2GP-PLYP-D3(BJ)": 10.54, "CCSD(T)": 10.71}, {"member": "TiCl4", "note": "It's within the check.", "ωB97M-V": 11.83, "PBE0-D3(BJ)": 11.47, "r²SCAN-D4": 11.17, "B2GP-PLYP-D3(BJ)": 11.67, "CCSD(T)": 11.81}], "agreement": {"margin": 0.05, "all methods": {"on_each_member's_sign": {"agree": 3, "disagree": 0}, "on_each_pair's_order": {"agree": 3, "disagree": 0}}, "PBE0-D3(BJ) against ωB97M-V": {"on_each_member's_sign": {"agree": 3, "disagree": 0}, "on_each_pair's_order": {"agree": 3, "disagree": 0}, "mean_difference": -0.3, "mean_absolute_difference_as_percent_of_the_mean_size": 2.8, "mean_absolute_difference_in_changes_between_members_as_percent_of_their_mean_size": 8.8}, "r²SCAN-D4 against ωB97M-V": {"on_each_member's_sign": {"agree": 3, "disagree": 0}, "on_each_pair's_order": {"agree": 3, "disagree": 0}, "mean_difference": -0.553, "mean_absolute_difference_as_percent_of_the_mean_size": 5.2, "mean_absolute_difference_in_changes_between_members_as_percent_of_their_mean_size": 14.3}, "B2GP-PLYP-D3(BJ) against ωB97M-V": {"on_each_member's_sign": {"agree": 3, "disagree": 0}, "on_each_pair's_order": {"agree": 3, "disagree": 0}, "mean_difference": -0.0533, "mean_absolute_difference_as_percent_of_the_mean_size": 0.6, "mean_absolute_difference_in_changes_between_members_as_percent_of_their_mean_size": 6.8}, "CCSD(T) against ωB97M-V": {"on_each_member's_sign": {"agree": 3, "disagree": 0}, "on_each_pair's_order": {"agree": 3, "disagree": 0}, "mean_difference": 0.1, "mean_absolute_difference_as_percent_of_the_mean_size": 1.1, "mean_absolute_difference_in_changes_between_members_as_percent_of_their_mean_size": 7.2}}}, {"quantity": "the adiabatic ionisation energy, in eV", "methods_and_checks": ["Single points in PySCF, in a triple-zeta basis with diffuse functions (quadruple zeta for CCSD(T)), on ωB97X-D3(BJ) structures, with a shared spin–orbit shift and, unless the value is vertical, zero-point energy. A member may never have been made. Each ion has the lowest form that any start reached. Other isomers weren't searched for, and may lie lower. The check that follows covers only the members that are marked as within it. On 23 measured adiabatic ionisation energies of transition metals' compounds (small oxides, carbonyls, Cp compounds and three monofluorides), ωB97M-V is off by a mean of 0.22 eV (2.9%), which passes the limit of 5% that was set beforehand, as do its trends."], "members": [{"member": "Ti(vinyl)4", "note": "Ti(vinyl)4⁺ has 2 new Ti–C contacts at a bonding distance (2.30 Å), 2 new Ti–H contacts at a bonding distance (2.04 Å) and 1 new C–C contact at a bonding distance (1.47 Å). So this value isn't comparable with an intact ion's.", "ωB97M-V": 4.98, "PBE0-D3(BJ)": 4.85, "r²SCAN-D4": 4.95, "B2GP-PLYP-D3(BJ)": 5.21, "CCSD(T)": 5.2}, {"member": "Ti(vinyl)Cl3", "note": "Ti(vinyl)Cl3⁺ has 1 new C–Cl contact at a bonding distance (1.75 Å). So this value isn't comparable with an intact ion's. ωB97M-V is 0.40 eV from CCSD(T) for this value, so the main value is unsure.", "ωB97M-V": 8.77, "PBE0-D3(BJ)": 8.82, "r²SCAN-D4": 9.1, "B2GP-PLYP-D3(BJ)": 9.14, "CCSD(T)": 9.17}, {"member": "TiCl4", "ωB97M-V": 11.32, "PBE0-D3(BJ)": 11.15, "r²SCAN-D4": 11.11, "B2GP-PLYP-D3(BJ)": 11.29, "CCSD(T)": 11.39}], "agreement": {"margin": 0.05, "all methods": {"on_each_member's_sign": {"agree": 3, "disagree": 0}, "on_each_pair's_order": {"agree": 3, "disagree": 0}}, "PBE0-D3(BJ) against ωB97M-V": {"on_each_member's_sign": {"agree": 3, "disagree": 0}, "on_each_pair's_order": {"agree": 3, "disagree": 0}, "mean_difference": -0.0833, "mean_absolute_difference_as_percent_of_the_mean_size": 1.4, "mean_absolute_difference_in_changes_between_members_as_percent_of_their_mean_size": 3.5}, "r²SCAN-D4 against ωB97M-V": {"on_each_member's_sign": {"agree": 3, "disagree": 0}, "on_each_pair's_order": {"agree": 3, "disagree": 0}, "mean_difference": 0.03, "mean_absolute_difference_as_percent_of_the_mean_size": 2.3, "mean_absolute_difference_in_changes_between_members_as_percent_of_their_mean_size": 8.5}, "B2GP-PLYP-D3(BJ) against ωB97M-V": {"on_each_member's_sign": {"agree": 3, "disagree": 0}, "on_each_pair's_order": {"agree": 3, "disagree": 0}, "mean_difference": 0.19, "mean_absolute_difference_as_percent_of_the_mean_size": 2.5, "mean_absolute_difference_in_changes_between_members_as_percent_of_their_mean_size": 6.3}, "CCSD(T) against ωB97M-V": {"on_each_member's_sign": {"agree": 3, "disagree": 0}, "on_each_pair's_order": {"agree": 3, "disagree": 0}, "mean_difference": 0.23, "mean_absolute_difference_as_percent_of_the_mean_size": 2.8, "mean_absolute_difference_in_changes_between_members_as_percent_of_their_mean_size": 5.2}}}, {"quantity": "the adiabatic electron affinity, in eV", "methods_and_checks": ["Single points in PySCF, in a triple-zeta basis with diffuse functions (quadruple zeta for CCSD(T)), on ωB97X-D3(BJ) structures, with a shared spin–orbit shift and, unless the value is vertical, zero-point energy. A member may never have been made. Each ion has the lowest form that any start reached. Other isomers weren't searched for, and may lie lower. The check that follows covers only the members that are marked as within it. On 36 measured adiabatic electron affinities of transition metals' compounds (mostly oxides and carbonyls, with only two halides), ωB97M-V is off by a mean of 0.20 eV (9.8%), which passes the limit of 12% that was set beforehand, as do its trends."], "members": [{"member": "Ti(vinyl)4", "ωB97M-V": 1.37, "PBE0-D3(BJ)": 1.28, "r²SCAN-D4": 1.14, "B2GP-PLYP-D3(BJ)": 1.03}, {"member": "Ti(vinyl)Cl3", "ωB97M-V": 2.6, "PBE0-D3(BJ)": 2.38, "r²SCAN-D4": 2.09, "B2GP-PLYP-D3(BJ)": 2.2, "CCSD(T)": 2.3}, {"member": "TiCl4", "note": "ωB97M-V is 0.38 eV from CCSD(T) for this value, so the main value is unsure. CCSD(T) is unsure, since its triples move it by 0.69 eV for this value.", "ωB97M-V": 3.11, "PBE0-D3(BJ)": 2.84, "r²SCAN-D4": 2.45, "B2GP-PLYP-D3(BJ)": 2.64, "CCSD(T)": 2.73}], "agreement": {"margin": 0.05, "all methods": {"on_each_member's_sign": {"agree": 3, "disagree": 0}, "on_each_pair's_order": {"agree": 3, "disagree": 0}}, "PBE0-D3(BJ) against ωB97M-V": {"on_each_member's_sign": {"agree": 3, "disagree": 0}, "on_each_pair's_order": {"agree": 3, "disagree": 0}, "mean_difference": -0.193, "mean_absolute_difference_as_percent_of_the_mean_size": 8.2, "mean_absolute_difference_in_changes_between_members_as_percent_of_their_mean_size": 10.3}, "r²SCAN-D4 against ωB97M-V": {"on_each_member's_sign": {"agree": 3, "disagree": 0}, "on_each_pair's_order": {"agree": 3, "disagree": 0}, "mean_difference": -0.467, "mean_absolute_difference_as_percent_of_the_mean_size": 19.8, "mean_absolute_difference_in_changes_between_members_as_percent_of_their_mean_size": 24.7}, "B2GP-PLYP-D3(BJ) against ωB97M-V": {"on_each_member's_sign": {"agree": 3, "disagree": 0}, "on_each_pair's_order": {"agree": 3, "disagree": 0}, "mean_difference": -0.403, "mean_absolute_difference_as_percent_of_the_mean_size": 17.1, "mean_absolute_difference_in_changes_between_members_as_percent_of_their_mean_size": 7.5}, "CCSD(T) against ωB97M-V": {"on_each_member's_sign": {"agree": 2, "disagree": 0}, "on_each_pair's_order": {"agree": 1, "disagree": 0}, "mean_difference": -0.34, "mean_absolute_difference_as_percent_of_the_mean_size": 11.9, "mean_absolute_difference_in_changes_between_members_as_percent_of_their_mean_size": 15.7}}}, {"quantity": "the peak of the total cross section for ionisation by electrons, in Å²", "methods_and_checks": ["The binary-encounter-Bethe (BEB) model, on PySCF's Hartree–Fock orbitals with its threshold moved to DFT's ionisation energy, or on G₀W₀'s levels from ωB97X-D3(BJ). Both have core potentials beyond Ne. On 1 measured peak cross section of a transition metal's compound, BEB on Hartree–Fock's levels is off by 0.30 Å² (2.0%), but that is too few to judge."], "members": [{"member": "Ti(vinyl)4", "BEB on Hartree–Fock's levels": 23.1, "BEB on G₀W₀'s levels": 26.2}, {"member": "Ti(vinyl)Cl3", "BEB on Hartree–Fock's levels": 16.3, "BEB on G₀W₀'s levels": 18.7}, {"member": "TiCl4", "BEB on Hartree–Fock's levels": 14.7, "BEB on G₀W₀'s levels": 16.5}], "agreement": {"BEB on G₀W₀'s levels against BEB on Hartree–Fock's levels": {"on_each_member's_sign": {"agree": 3, "disagree": 0}, "on_each_pair's_order": {"agree": 3, "disagree": 0}, "mean_difference": 2.43, "mean_absolute_difference_as_percent_of_the_mean_size": 13.5, "mean_absolute_difference_in_changes_between_members_as_percent_of_their_mean_size": 15.5}}}, {"quantity": "the mean static electronic polarisability, in Å³", "methods_and_checks": ["ωB97M-V without its VV10 term, in PySCF, with all electrons in x2c-TZVPPall and diffuse functions. The polarisability is the electronic part alone, from the dipole in small static fields. The check that follows covers only the members that are marked as within it. On 16 measured polarisabilities (of hydrides, halides, three metallocenes and OsO4), ωB97M-V is off by a mean of 0.31 Å³ (3.6%), which passes the limit of 6% that was set beforehand, as do its trends."], "members": [{"member": "Ti(vinyl)4", "ωB97M-V": 21.3}, {"member": "Ti(vinyl)Cl3", "ωB97M-V": 15.8}, {"member": "TiCl4", "ωB97M-V": 13.9}]}]}